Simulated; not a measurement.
{"formula": "FeTiO3", "space_group": "P1", "property": "the gap in a hybrid made for molecules, with unscreened exchange at long range", "method": {"name": "a long-range corrected hybrid, starting from the crystal as relaxed in r²SCAN+U (U = 2.5 eV on Fe and 1.4 eV on Ti)", "program": "dft", "settings": {"hybrid": "CAM-B3LYP"}, "run_in": "CAM-B3LYP", "as_run": ["The DFT code calculated the crystal as relaxed in r²SCAN+U, with no atom moved and in its magnetic order, in CAM-B3LYP, which has 19% exact exchange at short range and 65% at long range, with parameters fitted to molecules."], "in_general": "CAM-B3LYP (Yanai et al., 2004) and LC-ωPBE (Vydrov and Scuseria, 2006) lack a crystal's screening. Spin–orbit coupling and zero-point motion are left out. Allowing for those, in our tests CAM-B3LYP's gaps were 1 to 3 eV too wide in semiconductors and main-group oxides, and LC-ωPBE's 4 to 5, reaching 5 and 7 with partly filled d shells. CAM-B3LYP was within about 1 eV in alkali halides and alkaline-earth fluorides. The DFT code gives the levels and the moments. Our own scripts find the band edges, taking levels between the k-mesh's points from a like hybrid of shorter range."}, "notes": ["The DFT code calculated the crystal as relaxed in r²SCAN+U, with no atom moved and in its magnetic order, in CAM-B3LYP, which has 19% exact exchange at short range and 65% at long range, with parameters fitted to molecules."], "values": {"band_gap_by_CAM-B3LYP_in_eV": 5.87}, "structure": {"cell": {"a": 5.078, "b": 5.108, "c": 5.515, "alpha": 116.76, "beta": 90.01, "gamma": 119.75}, "sites": [["Fe", "1a", 0, 0, 0], ["Fe", "1a", 0.2949, 0.5789, 0.8706], ["Ti", "1a", 0.501, 0.9979, 0.497], ["Ti", "1a", 0.7912, 0.5811, 0.374], ["O", "1a", 0.0818, 0.7764, 0.1919], ["O", "1a", 0.2027, 0.8017, 0.6663], ["O", "1a", 0.426, 0.5145, 0.2059], ["O", "1a", 0.585, 0.4562, 0.6677], ["O", "1a", 0.6946, 0.1242, 0.2058], ["O", "1a", 0.8633, 0.0686, 0.6753]], "relaxed_in": "r²SCAN+U (U = 2.5 eV on Fe and 1.4 eV on Ti)", "starting_structure": "a measured one from the Crystallography Open Database"}, "notes_on_the_results": {"notes": ["Band gap (CAM-B3LYP): 5.87 eV, indirect. The least direct gap is 5.95 eV. That is in the zone of the magnetic cell, which is twice as large as the crystal's primitive cell and folds its bands. r²SCAN+U's own gap is 1.99 eV, and its least direct gap is 2.05 eV.", "Moments in CAM-B3LYP: Fe1 3.43 (3.42 before), Fe2 3.42 (3.41 before) μB, with a net moment of 0.00 μB per formula unit."]}, "run_times": {"this_calculation": ["CAM-B3LYP single point (20 atoms, 32 k-points, spin-polarised): 6.2 min on 16 vCPUs (AMD EPYC).", "The DFT code, double-range-separated hybrid single point with band energies (20 atoms, 32 k-points, bands at 1 k-point, spin-polarised): 5.6 min on 16 vCPUs (AMD EPYC).", "Together these used 3.2 vCPU-hours."]}}